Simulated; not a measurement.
{"formula": "AgZrGe2O7", "space_group": "C2", "property": "electronic permittivity and Born charges", "method": {"name": "HSE06 perturbation theory, with the ions held, on the structure from r²SCAN, in its magnetic order", "program": "dft", "known_error": "In our tests of HSE06 on 15 magnetic insulators, beside four in which it gave no value or didn't finish, the electronic permittivity was typically 6% from the measured one, and no crystal's mean error was much over 10%, except in two compounds of Eu, whose values were 20 and 51% too high, but no tested crystal had a moment on a 4d or 5d metal."}, "notes": ["The indices and the reflectance, at normal incidence, hold well below the gap and above the vibrations, and the polarisability is by Clausius and Mossotti's relation. A single permittivity is a mean over directions, and the single index and the reflectance follow from the mean electronic permittivity. The principal indices are listed lowest first, and the birefringence is their spread.", "Tensors have x along a and y in the plane of a and b, and a Born tensor is that of the atom at its site's listed position, with a row for each direction of the field. An element's sites are numbered in the structure's order.", "The remaining notes are on the crystal's structure and ground state.", "r²SCAN can choose the wrong magnetic order, or give one to a crystal that really has none."], "caution": "Some of these results are doubtful; see the notes after them.", "values": {"electronic_permittivity": 4.3, "refractive_index": 2.07, "principal_refractive_indices": [1.891, 2.153, 2.164], "birefringence": 0.273, "reflectance_below_the_gap": 0.122, "electronic_polarisability_Å3_per_formula_unit": 18.3, "electronic_permittivity_tensor": [[4.18, 0, 0.52], [0, 4.68, 0], [0.52, 0, 4.03]], "born_charges_e": [{"site": "Ag", "mean": 2.66, "tensor": [[2.7, 0, 0.44], [0, 3.03, 0], [0.61, 0, 2.24]]}, {"site": "Zr", "mean": 5.39, "tensor": [[6.01, 0, -0.35], [0, 5.82, 0], [0.42, 0, 4.34]]}, {"site": "Ge", "mean": 3.89, "tensor": [[3.42, 0.28, 0.58], [-0.18, 3.79, 0.5], [0.11, -0.19, 4.45]]}, {"site": "O1", "mean": -1.91, "tensor": [[-2.83, 0, 0.41], [0, -1.34, 0], [0.4, 0, -1.55]]}, {"site": "O2", "mean": -2.4, "tensor": [[-1.82, -0.04, -0.86], [0.03, -2.51, 0.05], [-0.83, 0.02, -2.87]]}, {"site": "O3", "mean": -2.28, "tensor": [[-1.67, 0.45, -0.38], [0.69, -2.97, 1.13], [-0.42, 1.22, -2.19]]}, {"site": "O4", "mean": -2.28, "tensor": [[-2.88, 0.15, 0.41], [0.13, -2.06, 0.97], [0.42, 0.8, -1.9]]}]}, "structure": {"cell": {"a": 6.955, "b": 8.741, "c": 4.973, "beta": 103.91}, "sites": [["Ag", "2a", 0, 0, 0], ["Zr", "2a", 0, 0.6172, 0], ["Ge", "4c", 0.2095, 0.2888, 0.4143], ["O", "2b", 0, 0.2112, 0.5], ["O", "4c", 0.1069, 0.8035, 0.2759], ["O", "4c", 0.1654, 0.465, 0.254], ["O", "4c", 0.2466, 0.6482, 0.8181]], "relaxed_in": "r²SCAN", "starting_structure": "a calculated one from the Open Quantum Materials Database"}, "ground_state": {"method": "r²SCAN", "program": "dft", "energy_above_hull_meV_per_atom": 73, "magnetic_order": "antiferromagnetic"}, "notes_on_the_results": {"notes": ["Where the gap without exact exchange is narrow or closed, as it is here, HSE06's electronic permittivity can be far off.", "The structure's stability wasn't tested in HSE06. In r²SCAN a vibration at Γ is imaginary, at 27i cm⁻¹.", "The remaining notes are on the crystal's structure and ground state.", "Without a U, the gap in r²SCAN of a compound with moments on an open d shell can be several times too narrow."]}, "run_times": {"this_property": ["HSE06 single point (22 atoms, 36 k-points, spin-polarised): 2.0 min on 16 vCPUs (Intel Xeon).", "HSE06 DFPT permittivity and Born charges with their ground state (22 atoms, 36 k-points, further k-points of its own for the field's response, spin-polarised): 13 min on 32 vCPUs (Intel Xeon).", "Together these used 7.7 vCPU-hours."]}}